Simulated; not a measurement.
{"property": "capture of carriers at a defect's level", "host": "wurtzite AlN", "formula": "AlN", "space_group": "P6_3mc", "defect": "C on a site of N next to Li on a site of Al", "symbol": "C_N–Li_Al", "level": "(0/-1)", "series": ["Capture at the levels of C_N–Li_Al in wurtzite AlN", "Capture at the (0/-1) level of C_N in wurtzite AlN, alone and with a neighbouring defect", "Capture at the (0/-1) level of Li_Al in wurtzite AlN, alone and with a neighbouring defect"], "method": "Every value is calculated by DFT, and not measured, in our plane-wave PAW DFT code. Each is under its method's name: the screened hybrid HSE06; DD-r²SCAN, which is r²SCAN with a share of 1/ε∞ = 0.236 of unscreened exact exchange; the middle-range hybrid HISS; or plain r²SCAN, whose gap is too narrow. The cell has 160 sites, on r²SCAN's lattice, with one mean-value k-point and smooth cutoffs centred on 480 eV (HSE06 and HISS) and 510 eV (DD-r²SCAN and r²SCAN). Each charge's start came from a search of many sites, shapes and spins in r²SCAN and HSE06, on an earlier build. HSE06 relaxed those starts. To find two states that a downhill path joins, one charge's structure is then given the other charge and relaxed. Each method relaxed both states at those spins, and followed each along the line through the minima, with closed shells kept unpolarised. Lower electronic states were searched for at both minima's structures, and not at the other points. The points take a looser SCF tolerance than the default, which moved a test's energy by under 0.2 meV. Where the carrier leaves its orbital on the defect, the difference of the two curves is extended as a straight line. Levels have Kumagai and Oba's correction (Phys. Rev. B 89, 195205), and count from that method's own band edges. The ions beyond the cell are added, as a second vibration that a point charge displaces, to the relaxation energies, Huang–Rhys factors, light, barriers and cross-sections. Cross-sections follow Alkauskas, Yan and Van de Walle (Phys. Rev. B 90, 075202), on each method's anharmonic curves. All take HSE06's electron–phonon coupling with the bands within 26 meV of the edge, uncorrected for the cell's charge, and a point charge's Sommerfeld factor at HSE06's harmonic mean mass. That analysis is by our own code. There is no spin–orbit coupling, dispersion term, vibrational entropy or narrowing of the gap by vibrations.", "lab_check": {"result": "This kind missed most of the marks that were set before it was compared with measurements. Only its levels passed. The figures are HSE06's, mostly for Si, Ge and GaN, and no gate oxide or silicon nitride was checked.", "levels": "Passed in HSE06 and DD-r²SCAN, and missed in the other two. 55 of 57 were found, and missed by 0.13 eV on average (10% of the gap), and by up to 0.67. DD-r²SCAN's missed by 0.13, HISS's by 0.18 and r²SCAN's by 0.28. Differences within a host missed by 0.14 eV, which is 90% of their mean size, though those over 0.2 eV had the right sign in 93% of pairs. The only three in oxides (Ga₂O₃ and ZnO) were all about 0.4 eV too shallow (34 to 71% of their depth). HSE06's gaps of GaN and AlN are 8% too narrow, and the other hybrids' 5 to 16% too wide. Oxides' gaps may be further off.", "relaxation_energies": "Missed. 20 were too large by 0.17 eV on average (53% of the measured mean), as an offset and not a factor, and the other hybrids' were larger still. In GaN about 0.07 eV of that comes from how the measured ones are defined. Changes within a host were good to 28%, and those over 0.1 eV had the right sign in 96% of pairs. Ten phonon energies were 37% too low, largely as they leave out the ions beyond the cell.", "light": "Missed. All 16 energies were too low, by 0.45 eV on average (17%; DD-r²SCAN's missed by 12% and HISS's by 11%) and by up to 1.3 in ZnO, though changes over 0.2 eV within a host all had the right sign. Ten widths in GaN were within 11% on average, but their order was unreliable.", "cross_sections": "Missed badly. 30 of 44 got a value. The 16 that release under three times their relaxation energy were off by a median factor of 10, and by up to 10⁵. The other 14 were off by a median factor of about 6,000, and by up to 10¹⁰ or more, nearly all too low, as were all 7 at attractive centres.", "barriers": "Missed. The cross-sections' own had a value for only 11, which missed by 0.02 eV on average, or as much as their size. Of the 16 classical barriers on the curves, 8 were under 0.1 eV, and the rest were 0.12 to 2.3 eV. So a high barrier or a small cross-section here doesn't show that the real capture is slow."}, "known_error": "A random sample, of 69 levels of 25 defects, was repeated in HSE06 in a cell about twice as large, at one k-point. In gaps over 2 eV the levels moved by 0.3% of the gap on average, the relaxation energies by 1.5% of their mean and the barriers by 5% of theirs. In narrower gaps those were 1.3%, 7% and 27%, the last mostly in a few cases. Cross-sections typically moved under twofold, but at worst by over 10⁵ (in Ge). By the later, fuller set of those repeats, about one in nine distances between the minima, and one in seven Huang–Rhys factors, moved by 10% or more. Searching 26 crossings in all coordinates changed their barriers by about 20% of their mean, and lowered 5 by over 0.1 eV. In a small cell, VASP's HSE06 repeated 172 sums of the two relaxation energies to 0.3% of their mean in the wider gaps, and to 0.5% in the narrower. In one more it ended in another electronic state, and was 55% higher. A barrier that rests on an extended curve is rough. Searching 61 defects again, with three times the random moves, found a lower state at 7 of their 183 stable charges (4%).", "definitions": "Q is the mass-weighted distance along the straight line from the higher charge's minimum (x = 0) to the lower's (x = 1). A charge's relaxation energy is its energy at the other's structure above its own minimum. Its phonon energy is from the cell's curvature along Q about that minimum, and its Huang–Rhys factor counts the phonons in its relaxation. A barrier on the curves is the least classical energy at which the two states meet, with the carrier at its band's edge. Tunnelling or a crossing off the line can make a real activation energy far lower, and a repulsive centre's field adds to it. Marcus's is (released − λ)²/4λ, for the mean relaxation energy λ, where the two are within twofold. A capture is inverted if it releases more than the final charge's relaxation energy. Light's energies are vertical ones, between the level and that band's edge. They're given where they lie in the gap and both charges keep the carrier on the defect, and don't show that it glows. A width is at half height, for a Gaussian. It takes one vibration along the line for all those in the cell, and so is narrower than they would give wherever soft and stiff ones both take part. A cross-section is for direct capture by many phonons alone, into one final structure, and is the coefficient over √(3kT/m), with the density-of-states mass. It leaves out capture through excited or hydrogen-like states, other vibrations, Auger capture and light, so a real one can be far larger. The carrier is taken to be in its band, though many oxides trap holes by themselves. A host's atom between the sites, with an empty site beside it, has sometimes just swung aside by about 1 Å, with its bonds whole. A small v is a vacancy.", "notes_with_values_in_HSE06_unless_they_name_another_method": ["Some of these results are doubtful; see the notes after them."], "band_gap_eV": {"HSE06": 5.59, "DD-r²SCAN": 6.65, "HISS": 6.62, "r²SCAN": 4.91}, "level_above_valence_band_eV": {"HSE06": 1.06, "DD-r²SCAN": 1.44, "HISS": 1.4, "r²SCAN": 0.31}, "distance_between_the_minima_u½Å": {"HSE06": 6.78, "DD-r²SCAN": 6.71, "HISS": 6.75, "r²SCAN": 6.68}, "longest_move_of_an_atom_Å": {"HSE06": 0.97, "DD-r²SCAN": 0.97, "HISS": 0.98, "r²SCAN": 0.97}, "part_of_each_relaxation_energy_from_ions_beyond_the_cell_eV": 0.2, "states": [{"charge": 0, "net_spin_μB": 1, "structure_in_HSE06": "One C lies between the sites, with 1 N at 1.54 Å and 4 Al at 1.90 to 2.27 Å. One Li lies 0.40 Å from a 4-fold site of Al, with 3 N at 1.89 to 2.00 Å. A 4-fold site of N is empty, 1.18 Å from the C and 2.30 Å from the Li. Those two atoms are 3.37 Å apart. Of the host's other atoms, these have drawn together: Al–Al from 3.07 to 2.53 Å, Al–Al from 3.07 to 2.53 Å and N–Al from 3.08 to 2.01 Å. Of the host's other atoms, these have drawn apart: Al–N from 1.90 to 2.63 Å.", "relaxation_energy_eV": {"HSE06": 0.61, "DD-r²SCAN": 0.56, "HISS": 0.74}, "phonon_energy_meV": {"HSE06": 64, "DD-r²SCAN": 62, "HISS": 65}, "Huang_Rhys_factor": {"HSE06": 8.1, "DD-r²SCAN": 7.6, "HISS": 10.0}}, {"charge": -1, "net_spin_μB": 0, "structure_in_HSE06": "One C lies on a 4-fold site of N, with 3 Al at 1.94 Å. One Li lies 0.37 Å from a 4-fold site of Al, with 3 N at 1.93 to 1.94 Å. Those two atoms are 2.52 Å apart.", "relaxation_energy_eV": {"HSE06": 2.0, "DD-r²SCAN": 2.22, "HISS": 2.26, "r²SCAN": 2.18}, "phonon_energy_meV": {"HSE06": 43, "DD-r²SCAN": 44, "HISS": 45}, "Huang_Rhys_factor": {"HSE06": 44.0, "DD-r²SCAN": 48.0, "HISS": 48.0}}], "electron_capture": {"reaction": "C_N–Li_Al(0) + e⁻ → C_N–Li_Al(-1)", "centre": "neutral", "energy_released_eV": {"HSE06": 4.54, "DD-r²SCAN": 5.21, "HISS": 5.22, "r²SCAN": 4.6}, "barrier_on_the_curves_eV": {"HSE06": "over 2.5", "DD-r²SCAN": "over 2.5", "HISS": "over 2.5"}, "emitted_light_eV": {"HSE06": 2.54, "DD-r²SCAN": 2.98, "HISS": 2.96, "r²SCAN": 2.42}, "its_width_at_0_K_eV": {"HSE06": 0.47, "DD-r²SCAN": 0.47, "HISS": 0.48}, "absorbed_light_that_frees_the_carrier_eV": {"HSE06": 5.14, "DD-r²SCAN": 5.77, "HISS": 5.96}, "doubts_on_the_cross_section": "The coupling along the line is very weak, as it is where symmetry forbids it, so other vibrations, or a band just past the edge, may carry the capture.", "direct_multiphonon_cross_section_at_300_K_cm²": {"HSE06": "under 1e-24", "DD-r²SCAN": "under 1e-24", "HISS": "under 1e-24"}, "in_HSE06": {"coupling_eV_per_u½Å": 0.0008, "coupling_taken_at": "C_N–Li_Al(0)", "Sommerfeld_factor_at_300_K": 1.0}}, "hole_capture": {"reaction": "C_N–Li_Al(-1) + h⁺ → C_N–Li_Al(0)", "centre": "attractive", "energy_released_eV": {"HSE06": 1.06, "DD-r²SCAN": 1.44, "HISS": 1.4, "r²SCAN": 0.31}, "barrier_rests_on_an_extended_curve_in": "DD-r²SCAN and HISS", "barrier_on_the_curves_eV": {"HSE06": "not found, as the level stops moving", "DD-r²SCAN": "0.0 to 0.1, by where the extension begins", "HISS": 0.03}, "emitted_light_eV": {"HSE06": 0.45, "DD-r²SCAN": 0.88, "HISS": 0.66}, "absorbed_light_that_frees_the_carrier_eV": {"HSE06": 3.06, "DD-r²SCAN": 3.66, "HISS": 3.66, "r²SCAN": 2.49}, "doubts_on_the_cross_section": "The coupling along the line is very weak, as it is where symmetry forbids it, so other vibrations, or a band just past the edge, may carry the capture. An attractive centre often captures much faster through its hydrogen-like states.", "direct_multiphonon_cross_section_at_300_K_cm²": {"HISS": 3.8e-17}, "in_HSE06": {"coupling_eV_per_u½Å": 0.0002, "coupling_taken_at": "C_N–Li_Al(0)", "Sommerfeld_factor_at_300_K": 16.0}}, "agreement_between_methods": {"the_level_lies": {"in the gap's lower half": "HSE06, DD-r²SCAN, HISS and r²SCAN"}, "the_electron's_capture_is": {"inverted": "HSE06, DD-r²SCAN and HISS"}, "the_hole's_capture_is": {"inverted": "HSE06, DD-r²SCAN and HISS"}, "range_of_λ_among_the_hybrids_as_percent_of_its_mean": 14}, "atoms_in_HSE06": {"orbital_that_takes_the_carrier": "By Löwdin's projections at x = 0.44 and one k-point, which can make like atoms differ, it has 53% on C1 (mostly p) and 5% on N5 (mostly p), and 4% on the half of the atoms that is furthest from the defect.", "bonds_and_near_distances_that_change_most_Å_from_0_to_-1": ["N1–C1 1.543 → 2.869", "N4–Al1 2.011 → 3.055", "Al1–N1 2.630 → 1.926", "Al4–C1 2.271 → 2.804", "Al5–Al1 2.531 → 3.017", "Al6–Al1 2.534 → 3.016"], "columns": "atom | place at x = 0, in Å from the defect's middle | move to x = 1, in Å | moments at x = 0 and 1, in μB | Bader charges likewise", "nearest_atoms": ["C1 | 0.00 -0.43 1.44 | 0.00 0.62 -0.75 | 0.48 0.00 | -1.42 -1.85", "Li1 | 0.00 0.23 -1.87 | 0.00 -0.04 0.03 | 0.00 0.00 | 0.86 0.86", "N1 | 0.00 -1.30 2.71 | 0.00 -0.32 0.20 | 0.10 0.00 | -1.89 -2.44", "N2 | -1.65 1.13 -2.09 | -0.01 0.02 0.02 | 0.00 0.00 | -2.45 -2.41", "N3 | 1.65 1.13 -2.09 | 0.01 0.02 0.02 | 0.00 0.00 | -2.45 -2.42", "Al1 | 0.00 -1.81 0.13 | 0.00 0.08 0.86 | 0.03 0.00 | 2.45 2.46", "Al2 | 1.60 1.07 1.17 | 0.05 0.08 -0.18 | 0.07 0.00 | 2.44 2.46", "Al3 | -1.60 1.07 1.18 | -0.05 0.08 -0.19 | 0.07 0.00 | 2.44 2.46", "N4 | 0.00 -1.76 -1.88 | 0.00 0.03 -0.19 | 0.00 0.00 | -2.49 -2.42", "Al4 | 0.00 0.37 3.56 | 0.00 -0.18 -0.08 | 0.02 0.00 | 2.49 2.48", "N5 | 1.62 1.17 3.04 | -0.06 -0.08 -0.13 | 0.03 0.00 | -2.48 -2.44", "N6 | -1.62 1.18 3.04 | 0.06 -0.08 -0.13 | 0.02 0.00 | -2.48 -2.44", "Al5 | -1.68 -2.59 -1.59 | 0.13 0.09 0.11 | 0.00 0.00 | 2.48 2.48", "Al6 | 1.68 -2.60 -1.60 | -0.13 0.09 0.12 | 0.00 0.00 | 2.48 2.48"]}, "curves_in_HSE06": {"columns": "x | Q in u½Å | the cell's energy in eV above its own minimum, of C_N–Li_Al(0) | of C_N–Li_Al(-1). Brackets mark a point that the curve leaves out, as one charge's electrons are changing their state there or before it, and a dash one that wasn't obtained.", "points": ["-0.27 | -1.83 | 2.667 | 5.849", "-0.21 | -1.45 | 1.453 | 4.347", "-0.15 | -1.04 | 0.632 | 3.205", "-0.11 | -0.71 | 0.267 | 2.593", "0.00 | 0.00 | 0.000 | 1.800", "0.11 | 0.75 | 0.178 | 1.470", "0.22 | 1.51 | 0.548 | 1.385", "0.33 | 2.26 | 0.924 | 1.366", "0.44 | 3.01 | 1.180 | 1.289", "0.56 | 3.76 | 1.243 | 1.090", "0.67 | 4.52 | 1.102 | 0.775", "0.78 | 5.27 | 0.816 | 0.415", "0.89 | 6.02 | 0.539 | 0.119", "1.00 | 6.78 | 0.406 | 0.000", "1.12 | 7.62 | 0.525 | 0.177", "1.23 | 8.31 | 0.876 | 0.613", "1.34 | 9.06 | 1.533 | 1.407", "1.45 | 9.85 | 2.544 | 2.609"]}, "host_crystal": {"primitive_cell_Å": ["3.1071 0.0000 0.0000", "-1.5536 2.6908 0.0000", "0.0000 0.0000 4.9789"], "supercell_matrix": [[-4, 0, 0], [1, -2, 2], [2, 5, 0]], "nearest_image_Å": 12.4, "means_over_directions_in_r²SCAN": {"optical_permittivity": 4.24, "static_permittivity": 8.23, "mean_longitudinal_optical_phonon_meV": 113}, "masses_of_one_band_and_valley_in_HSE06": {"electron": {"density_of_states": 0.3, "harmonic_mean": 0.3}, "hole": {"density_of_states": 1.6, "harmonic_mean": 0.64}}}, "notes_on_the_results": {"notes_with_values_in_HSE06_unless_they_name_another_method": ["In C_N–Li_Al(0), C has left its site.", "C_N–Li_Al(0) is never the lowest charge (a negative U), by at least 0.74 eV: +2 and -1 are equal at 1.79 eV from the valence band's edge.", "At its own structure C_N–Li_Al(-1) has a lower electronic state than the one whose values are given: by 0.06 eV in DD-r²SCAN (net spin 0 μB).", "In HSE06 the level stops moving along the line before it reaches the valence band. An excited state, which an extended curve may follow, or other motions could still take it there, so this doesn't show that holes are captured slowly.", "In HSE06 the carrier moves to other atoms on the way to the valence band, and the curves follow it. Its first orbital might still reach the band.", "In HSE06, DD-r²SCAN and HISS a curve has a hump between the minima, so the straight line is a poor path, and its barriers, phonon energies and cross-sections may be far off.", "In DD-r²SCAN and HISS the carrier changes its orbital on the defect between the minima. The curves keep to one orbital, so barriers beyond that change are less sure.", "In r²SCAN the two states didn't keep one localised orbital and their own minima along the line, so there are no curves."]}, "run_times": ["HSE06 relaxation and search for lower electronic states in our DFT code, 3 runs (160 atoms): 18 to 31 s each on one H100.", "HSE06 in our DFT code: both charges' relaxations, the points of both curves, and the searches for lower electronic states (160 atoms): 191 s on one H100.", "HSE06 relaxation of the perfect supercell, and band edges in the primitive cell, in our DFT code (160 atoms): 16 s on one H200.", "HSE06 electron–phonon couplings with the band edges in our DFT code (160 atoms): 56 s on one H100.", "DD-r²SCAN in our DFT code: both charges' relaxations, the points of both curves, and the searches for lower electronic states (160 atoms): 529 s on one H100.", "DD-r²SCAN relaxation of the perfect supercell, and band edges in the primitive cell, in our DFT code (160 atoms): 17 s on one H200.", "HISS in our DFT code: both charges' relaxations, the points of both curves, and the searches for lower electronic states (160 atoms): 378 s on one H100.", "HISS relaxation of the perfect supercell, and band edges in the primitive cell, in our DFT code (160 atoms): 34 s on one H200.", "r²SCAN in our DFT code: both charges' relaxations, the points of both curves, and the searches for lower electronic states (160 atoms): 983 s on 32 vCPUs (AMD EPYC 9755).", "r²SCAN relaxation of the perfect supercell, and band edges in the primitive cell, in our DFT code (160 atoms): 12 s on one H200."]}